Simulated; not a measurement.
{"formula": "NaPbAlF6", "space_group": "P-31c", "property": "spin–orbit splittings at the band edges", "method": {"name": "r²SCAN with spin–orbit coupling", "program": "dft", "known_error": "In our tests on 11 semiconductors with no atom heavier than tellurium, r²SCAN's split-off energies were typically 5% under the measured ones (in Carrier and Wei, arXiv:cond-mat/0403409), while its gaps are usually too narrow, and its spin splittings have had only one test against measurement (Sakano et al., arXiv:1205.3005)."}, "notes": ["The bands, and so the gap, were made self-consistent with spin–orbit coupling, with no atom moved.", "The crystal has an inversion, which with time reversal keeps every level twofold, so no band's spins are split.", "The remaining notes are on the crystal's structure and ground state.", "Without spin–orbit coupling, the gap in r²SCAN of a halide of Tl or Pb is typically about 10% too narrow.", "With spin–orbit coupling a gap in r²SCAN is usually too narrow, so it needn't be nearer the real one than the gap without."], "structure": {"cell": {"a": 5.466, "c": 9.888}, "sites": [["Na", "2c", "1/3", "2/3", 0.25], ["Pb", "2b", 0, 0, 0], ["Al", "2d", "2/3", "1/3", 0.25], ["F", "12i", 0.0585, 0.3959, 0.6453]], "relaxed_in": "r²SCAN", "starting_structure": "a calculated one from the Alexandria database"}, "values": {"r²SCAN_gap_without_the_coupling_eV": 5.72, "r²SCAN_gap_with_the_coupling_eV": 5.12, "valence_top_at": "Γ", "conduction_bottom_at": "Γ", "valence_spin_splitting_meV": 0, "valence_spin_splitting_coefficient_α_eV_Å": 0, "conduction_spin_splitting_meV": 0, "conduction_spin_splitting_coefficient_α_eV_Å": 0}, "ground_state": {"method": "r²SCAN", "program": "dft", "energy_above_hull_meV_per_atom": 20, "magnetic_order": "none"}, "notes_on_the_results": {"notes": ["Without the coupling, neither edge is a threefold level that lies clear of the other bands, so no split-off energy is given."]}, "run_times": {"this_property": ["r²SCAN+SOC single point with band energies (18 atoms, 48 k-points, with a search for the band edges over many further k-points): 10 s on 16 vCPUs (AMD EPYC)."]}}